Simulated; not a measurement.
{"formula": "Zr4FeSi", "space_group": "P4/mcc", "property": "plasma frequency and Fermi velocity", "method": {"name": "r²SCAN", "program": "The DFT code and BoltzTraP2 26.3.1", "known_error": "In our tests on 28 metals, its plasma frequencies missed the measured ones by 13% in the median and were mostly too high, most of all in the magnets Fe and FeSn, at 1.7 and 2.6 times the measured."}, "notes": ["BoltzTraP2 interpolated the bands from 576 irreducible k-points. The sums over the Fermi surface are at 300 K, without spin–orbit coupling. The plasma frequency is Drude's, unscreened. All electrons are taken to have one mean free path λ, which isn't calculated. Correlations that make electrons heavier are left out.", "These are the figures of the magnetic order that is given, and can change much with that order.", "The remaining notes are on the crystal's structure and ground state.", "r²SCAN puts the magnetic metals Cr, Fe and Co too low in energy beside many of their compounds, so one that has been made can seem unstable, most of all where that element is among its competing phases.", "r²SCAN can give a metal moments that are too large, or that the real one lacks, and can choose the wrong order."], "values": {"plasma_frequency_eV": 2.43, "rms_fermi_velocity_1e5_m_per_s": 2.82, "resistivity_times_mean_free_path_1e-16_ohm_m2": 26.8, "lowest_plasma_frequency_eV": 1.9, "highest_plasma_frequency_eV": 3.24, "resistivity_times_mean_free_path_along_best_axis_1e-16_ohm_m2": 17.1, "resistivity_times_mean_free_path_along_worst_axis_1e-16_ohm_m2": 37.3, "spin_polarisation_of_current_percent": 8}, "structure": {"cell": {"a": 6.635, "c": 5.268}, "sites": [["Zr", "8m", 0.1588, 0.3376, 0], ["Fe", "2a", 0, 0, 0.25], ["Si", "2c", 0.5, 0.5, 0.25]], "relaxed_in": "r²SCAN", "starting_structure": "a calculated one from the Alexandria database"}, "ground_state": {"method": "r²SCAN", "program": "dft", "energy_above_hull_meV_per_atom": 78, "magnetic_order": "ferromagnetic"}, "notes_on_the_results": {"notes": ["The plasma frequency is 1.90 eV in the ab plane and 3.24 along c, with a root mean square of 2.43.", "The resistivity times λ is 37.3 × 10⁻¹⁶ Ω m² in the ab plane and 17.1 along c, with a harmonic mean of 26.8.", "The mean plasma frequency is 1.78 eV for the majority spin and 1.65 eV for the minority spin, which add in squares. In these sums the two spins have 0.28 and 0.27 states per eV and atom, with root-mean-square velocities of 2.89 and 2.74 × 10⁵ m/s. With one relaxation time, the current's spin polarisation is 8%, in favour of the majority spin."]}, "run_times": {"this_property": ["r²SCAN single point with band energies, 7 runs (12 atoms, 384 k-points, spin-polarised): from 17 s (bands at 42 k-points) to 41 s (bands at 576 k-points) on 16 vCPUs (AMD EPYC), summing to 3.4 min.", "BoltzTraP2, band interpolation and Boltzmann transport, 4 runs (12 atoms): from 4 s (21 bands, 42 irreducible k-points) to 8 s (21 bands, 576 irreducible k-points) on 4 vCPUs, summing to 21 s.", "Together these used 56 vCPU-minutes."]}}